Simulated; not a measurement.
{"material": "amorphous Al₇₃La₂₇ oxynitride with 47% N", "nominal_atomic_percent": {"Al": 32.96, "La": 12.19, "N": 25.78, "O": 29.07}, "how_its_cells_were_made": "The learned potential PET-MAD-S 1.6 cooled 6 melts of about 103 atoms (starting temperature 3400 to 3900 K) at 74 to 87 K/ps, with its pressure corrected to DFT's, to 45% of their starting temperature, and then to 300 K in a few ps. VASP, in r²SCAN+rVV10 without spin, then relaxed each glass's atoms and volume at 0 K. Springs kept the hot anions from pairing. So fast a quench leaves more disorder than a real glass has, and the composition may really crystallise or unmix.", "cells": 6, "density": {"method": "The volume that VASP's r²SCAN+rVV10 gave after the learned potential's quench.", "known_error": "It was 4% from the measured density (root mean square) in 45 oxide glasses and dense films.", "g_per_cm3": 4.28}, "thermal_conductivity": {"method": "Calculated by the harmonic theory of Allen and Feldman, in r²SCAN+rVV10 without spin, by our plane-wave PAW DFT code. That relaxed each cell's atoms again at its volume, to 0.003 eV/Å, and found its force constants by perturbation theory, at 500 eV and Γ. They were interpolated to 4×4×4 wavevectors, with the long-ranged forces of the Born charges. A mode's diffusivity sums its couplings to the others by the heat flux, and we gave that sum's delta function a Gaussian's standard deviation of 1.3 meV, which is four spacings of the lower half of the modes. The modes have Bose–Einstein statistics, and the structure is frozen at every temperature. Anharmonicity, the long free paths of sound waves, any electrons' heat and a film's interfaces are left out.", "known_error": "It usually reads low, and it failed its check on films. For about 55 bulk oxide glasses at room temperature, it gave a median 0.8 of the measured value, and 0.65 to 1.1 for eight in ten. About a quarter of those were measured as diffusivities, which we multiplied by our own heat capacities. For 19 oxide and nitride films the median was 0.8 too, but that range was 0.5 to 1.6, and it predicted the changes between one laboratory's films no better than assuming none. In–Zn and In–Ga–Zn oxides read 0.45 to 0.75, and no oxide of Hf or Zr could be checked. Other temperatures are nearly unchecked, and the cold values can be much lower still, as Si₃N₄'s was at 100 K.", "numerical_tests": "In tests on three to fourteen oxide cells each, other k-points, a higher cutoff or HSE06 moved the value at 300 K by under 2%. Twice the atoms moved Al₂O₃'s by 2%, and SiO₂'s by −1 ± 8%. VASP's force constants, with our own sum, agreed within 3% in two cells.", "at_300_k_w_per_m_k": 0.9, "its_standard_error_over_the_cells": 0.02, "by_cell_at_300_k_w_per_m_k": {"1": 0.963, "2": 0.91, "3": 0.898, "4": 0.886, "5": 0.84, "6": 0.904}, "thermal_diffusivity_at_300_k_mm2_per_s": 0.415, "by_temperature_w_per_m_k": {"100 K": 0.369, "150 K": 0.563, "200 K": 0.712, "250 K": 0.821, "300 K": 0.9, "400 K": 1.0, "500 K": 1.06, "600 K": 1.09}}, "minimum_thermal_conductivity": {"method": "Cahill and Pohl's formula, for comparison, with the speeds of sound from Voigt's averages of VASP's r²SCAN+rVV10 elastic constants. For those a learned potential proposed how the ions follow a strain.", "known_error": "For about 75 oxides and nitrides, the value at 300 K was a median 1.0 times the measured one, and 0.7 to 1.6 for eight in ten. Such cells' Young's moduli average about a fifth under the measured ones, so the speeds are probably a tenth low.", "longitudinal_and_transverse_speeds_km_per_s": [6.45, 3.44], "at_300_k_w_per_m_k": 1.1, "at_high_temperature_w_per_m_k": 1.3}, "thermodynamics": {"method": "Our harmonic sums over the same r²SCAN+rVV10 modes of our DFT code, at constant volume.", "known_error": "They weren't checked against measurements. They leave out anharmonicity, expansion, the glass transition and the configurational entropy.", "heat_capacity_j_per_g_k": {"100 K": 0.182, "150 K": 0.288, "200 K": 0.378, "250 K": 0.451, "300 K": 0.507, "400 K": 0.583, "500 K": 0.629, "600 K": 0.657}, "vibrational_entropy_at_300_k_j_per_k_and_mole_of_atoms": 16.6, "zero_point_energy_mev_per_atom": 80.7}, "vibrations": {"method": "Our sums over the same harmonic r²SCAN+rVV10 modes and Allen–Feldman diffusivities of our DFT code, with the cells pooled. A participation ratio is 1 where all atoms share a mode's energy equally.", "known_error": "They weren't checked against measurements. In four cells of various glasses, VASP's wavenumbers agreed within about 5 cm⁻¹ (root mean square). So small a cell describes the lowest band poorly, and overstates a localised mode's participation ratio.", "columns": ["per cent of the modes", "their mean diffusivity in mm²/s", "per cent of the conductivity at 300 K", "their mean participation ratio at Γ", "per cent of the infrared intensity at Γ, by the Born charges of every cell"], "by_wavenumber_per_cm": {"0 to 100": [7.3, 0.544, 13.7, 0.12, 1.2], "100 to 200": [13.0, 0.429, 18.6, 0.29, 5.3], "200 to 300": [14.2, 0.488, 21.4, 0.45, 6.9], "300 to 400": [14.6, 0.476, 19.3, 0.44, 9.7], "400 to 500": [12.0, 0.404, 11.7, 0.41, 11.4], "500 to 600": [11.1, 0.311, 7.0, 0.35, 16.5], "600 to 700": [10.3, 0.248, 4.2, 0.28, 21.9], "700 to 800": [8.8, 0.218, 2.5, 0.2, 16.2], "800 to 900": [6.4, 0.201, 1.3, 0.13, 8.5], "900 to 1000": [2.1, 0.097, 0.2, 0.05, 2.4], "1000 to 1100": [0.1, 0.015, 0.0, 0.02, 0.1]}}, "dielectric_response": {"method": "Perturbation theory in r²SCAN+rVV10 by our DFT code, on a shifted 2×2×2 mesh, with the ions' part from the harmonic modes at Γ. One soft mode can dominate that part in a cell, so these are medians over every cell.", "known_error": "These weren't themselves checked against measurements. In 356 oxide cells both constants were a median 2% above those of a method in VASP, whose static constant erred by about 25% against measured oxides. That one was 1.6 to 1.8 times too high for five of nine films with much La or Zr, and only 0.4 to 0.6 of the four highest measured constants, those of Nb₂O₅, SrTa₂O₆, LaLuO₃ and a bismuth borate.", "electronic_dielectric_constant": 4.16, "static_dielectric_constant": 16.0, "mean_born_charges_e": {"Al": 2.56, "La": 3.98, "N": -2.6, "O": -2.28}}, "run_times": ["r²SCAN+rVV10 relaxation, perturbation theory with a field and Allen–Feldman sums in our DFT code, 6 runs (102 to 104 atoms): 414 to 484 s each on 16 vCPUs (AMD EPYC)."]}